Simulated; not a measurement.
{"formula": "KCd4V3O12", "space_group": "Cc", "property": "relaxed structure and formation energy", "method": {"name": "r²SCAN", "program": "dft", "known_error": "On oxides and halides in our tests, it missed measured formation enthalpies by 0.07 eV per atom and volumes by 1% on average. Its competing phases and elements may have used any of our builds. Put on one zero, their energies agreed within 0.13 meV per atom in nine of ten, but about one magnetic run in fifty ended in another state."}, "notes": ["A learned potential took the relaxation's first steps, and DFT finished it. No distortion of lower symmetry was looked for, except any that an order of spins or orbitals brings, so the crystal may be unstable against one.", "The hull is built from a list of measured and predicted phases of these elements, in the same method. Most of those were relaxed by a learned potential and then loosely by DFT, which in a few left the potential's cell as it was.", "In our tests the cohesive energies of 22 transition metals missed by 0.4 eV per atom on average, and a compound carries its elements' errors in proportion.", "A label such as Cd1 counts that element's sites, in the structure's order.", "The formation energy is relative to bcc K, hcp Cd, bcc V and O₂ molecules.", "Our list of phases has no other structure of this formula, so none was compared.", "In a chromate or an alkali metal's vanadate, the gap in r²SCAN can be too wide, as four were by 15 to 23% in our tests."], "values": {"formation_energy_eV_per_atom": -2.107, "energy_above_hull_meV_per_atom": 0, "cohesive_energy_eV_per_atom": 4.77, "band_gap_eV": 2.89, "gap_is_direct": false, "least_direct_gap_eV": 3.01, "density_g_per_cm3": 4.94, "volume_Å3_per_atom": 14.0, "magnetic_order": "none", "dimensions_of_bonding": 3, "is_polar": true, "nearest_neighbours_Å": {"V–O": 1.68, "Cd–O": 2.21, "K–O": 2.66}, "neighbours": {"K": "10 O at 2.66 to 3.35 Å", "Cd1": "6 O at 2.30 to 2.40 Å", "Cd2 and Cd3": "6 O at 2.21 to 2.34 Å [CdO₆ octahedron, angles 77 to 113°]", "Cd4": "6 O (5 at 2.29 to 2.49 and 1 at 2.79 Å)", "V1, V2 and V3": "4 O at 1.68 to 1.78 Å [VO₄ tetrahedron, angles 98 to 118°]", "O1, O7 and O12": "1 V at 1.70 to 1.71 Å, 2 Cd at 2.26 to 2.39 Å and 1 K at 2.94 to 3.23 Å", "O2 and O3": "1 V at 1.72 to 1.75 Å and 2 Cd at 2.21 to 2.31 Å", "O4, O6 and O9": "1 V at 1.69 to 1.73 Å, 2 Cd at 2.25 to 2.34 Å and 1 K at 3.31 to 3.35 Å", "O5 and O8": "1 V at 1.68 to 1.69 Å, 1 Cd at 2.23 to 2.24 Å (V–O–Cd 137 to 138°) and 2 K at 2.66 to 2.78 Å", "O10": "1 V at 1.78 Å and 3 Cd (1 at 2.35, 1 at 2.40 and 1 at 2.49 Å)", "O11": "1 V at 1.74 Å and 3 Cd (1 at 2.22, 1 at 2.29 and 1 at 2.79 Å)"}, "shortest_distances_of_other_pairs_Å": {"Cd–V": 3.15, "Cd–Cd": 3.41, "K–Cd": 3.48, "K–V": 3.56, "K–K": 3.65}, "lowest_mixture_of_other_formulas": [{"formula": "KCdVO4", "space_group": "P2_1/c", "share_of_atoms": 0.35, "formation_energy_eV_per_atom": -2.217}, {"formula": "Cd2V2O7", "space_group": "C2/m", "share_of_atoms": 0.33, "formation_energy_eV_per_atom": -2.172, "structure_is_from": "the Materials Project"}, {"formula": "Cd9V4O19", "space_group": "P1", "share_of_atoms": 0.32, "formation_energy_eV_per_atom": -1.888, "structure_is_from": "the Materials Project"}], "energy_above_that_mixture_meV_per_atom": -10}, "measured": ["Measured: density 4.95 g/cm³ (distorted scheelite type, single crystal)."], "structure": {"cell": {"a": 12.958, "b": 13.515, "c": 7.068, "beta": 115.24}, "sites": [["K", "4a", 0.0006, 0.0335, -0.0001], ["Cd", "4a", 0.0035, 0.2655, 0.5068], ["Cd", "4a", 0.2229, 0.1611, 0.3956], ["Cd", "4a", 0.2795, 0.342, 0.0991], ["Cd", "4a", 0.4809, 0.006, 0.7883], ["V", "4a", 0.0011, 0.2972, 1.0001], ["V", "4a", 0.2378, 0.1085, 0.8866], ["V", "4a", 0.2672, 0.3881, 0.611], ["O", "4a", 0.0463, 0.2252, 0.2184], ["O", "4a", 0.0963, 0.3793, 0.9769], ["O", "4a", 0.1209, 0.3987, 0.5377], ["O", "4a", 0.1632, 0.1665, 0.6511], ["O", "4a", 0.1739, 0.0011, 0.3751], ["O", "4a", 0.2212, 0.1769, 0.0721], ["O", "4a", 0.2888, 0.321, 0.4272], ["O", "4a", 0.3297, 0.4992, 0.6266], ["O", "4a", 0.3411, 0.3285, 0.8475], ["O", "4a", 0.3862, 0.0908, 0.959], ["O", "4a", 0.4054, 0.1177, 0.5201], ["O", "4a", 0.4571, 0.2748, 0.2806]], "relaxed_in": "r²SCAN", "before_relaxation": {"source": "a calculated one from the Materials Project", "space_group": "Cc", "cell": {"a": 13.175, "b": 13.753, "c": 7.206, "beta": 115.17}, "sites": [["K", "4a", 0, 0.0319, 0], ["Cd", "4a", 0.0031, 0.2652, 0.5066], ["Cd", "4a", 0.2228, 0.1606, 0.3956], ["Cd", "4a", 0.2797, 0.342, 0.1018], ["Cd", "4a", 0.4822, 0.0064, 0.7869], ["V", "4a", 0.0011, 0.2971, 0.9997], ["V", "4a", 0.2382, 0.1084, 0.8859], ["V", "4a", 0.2666, 0.3879, 0.6125], ["O", "4a", 0.0469, 0.2253, 0.2188], ["O", "4a", 0.0964, 0.3794, 0.9754], ["O", "4a", 0.1199, 0.3988, 0.5378], ["O", "4a", 0.1635, 0.1671, 0.6509], ["O", "4a", 0.1727, 0.0012, 0.3727], ["O", "4a", 0.2227, 0.1765, 0.0736], ["O", "4a", 0.2884, 0.3206, 0.4286], ["O", "4a", 0.3297, 0.4993, 0.6284], ["O", "4a", 0.3406, 0.3289, 0.8498], ["O", "4a", 0.3865, 0.0902, 0.957], ["O", "4a", 0.4054, 0.1178, 0.5206], ["O", "4a", 0.4571, 0.2753, 0.2802]]}}, "notes_on_the_results": {"notes": ["Through its 6 O, each Cd shares edges with 2 to 3 Cd and 0 to 1 V, and corners with 1 to 4 Cd (Cd–O–Cd 105 to 136°) and 4 to 6 V. Through its 4 O, V1 shares an edge with 1 Cd, and corners with 7 Cd. Through its 4 O, V2 shares corners with 8 Cd. Through its 4 O, V3 shares corners with 7 Cd. That count leaves out K.", "The relaxed crystal is itself among the listed phases, one from the Materials Project, and the Materials Project or the COD lists a sample in its space group.", "No moments survive from a start with parallel spins.", "The band gap is indirect, from a point near k = (0.34, 0, −0.51) to Γ. The least direct gap lies at Γ. Here k is in the reciprocal axes of the conventional cell."]}, "run_times": {"relaxation_and_ground_state": ["The learned potential PET-OMat, first guess at the structure, which DFT may not use (40 atoms): 13 s on 4 vCPUs (AMD EPYC).", "r²SCAN single point, 2 runs (40 atoms): 21 s (18 k-points, spin-polarised) and 36 s (90 k-points) on 16 vCPUs (AMD EPYC).", "r²SCAN relaxation (40 atoms, 18 k-points, 6 steps): 28 s on 16 vCPUs (AMD EPYC).", "r²SCAN single point with band energies, 3 runs (40 atoms, 18 k-points): from 23 s (bands at 16 k-points) to 53 s (bands at 61 k-points) on 16 vCPUs (AMD EPYC), summing to 99 s.", "Together these used 50 vCPU-minutes."]}}